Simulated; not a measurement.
{"formula": "CsRhPuS3", "space_group": "P2_1/m", "property": "magnetic ground state among collinear orders", "method": {"name": "r²SCAN+rVV10", "program": "dft", "known_error": "On compounds of Ce, Yb and the actinides in our tests, it told rightly whether a magnet has a net moment or is an antiferromagnet in 29 of 41, and gave moments to 30 of 43 that have no magnetic order."}, "notes": ["The moments are spins alone, and a site's is that within a sphere whose radius is about 0.4 of its atom's shortest bond.", "A label such as S1 counts that element's sites, in the structure's order.", "The values with spin–orbit coupling rest on a further run, with no atom moved and the spins started along c. All the others leave it out. A small change in an actinide's spin doesn't show that the coupling matters little.", "A partly filled 5f shell has several states in r²SCAN, and a calculation can end in one that is up to 0.1 eV per atom above the lowest, with another gap and another ranking of the magnetic orders.", "The moments on plutonium are the spins alone, without the orbital moment, which opposes the spin and is usually as large or larger. The real moments on plutonium, and their order, may be quite different, or they may vanish. With five 5f electrons plutonium's real moment is about 1 μB at most, and with six it is zero, so a larger spin here doesn't mean a larger real moment.", "r²SCAN puts the filled 5f levels of plutonium too high and the empty ones too low, which can close a gap.", "r²SCAN+rVV10 can give a metal moments that are too large, or that the real one lacks, and can choose the wrong order."], "caution": "Some of these results are doubtful; see the notes after them.", "values": {"magnetic_order": "antiferromagnetic", "kind_of_order_is_decided_in_this_method": true, "net_moment_μB_per_formula_unit": 0.0, "site_moments_μB": {"Rh": [0.28, -0.28], "Pu": [4.38, -4.38], "S1": [0.11, -0.11], "S2": [0.1, -0.1], "S3": [0.09, -0.09]}, "with_spin_orbit": {"sizes_of_spin_moments_μB": {"Rh": 0.26, "Pu": 4.15}}, "without_it_on_the_same_k_points": {"sizes_of_spin_moments_μB": {"Rh": 0.26, "Pu": 4.38}}, "list_of_orders": [{"order": "spins opposed in all of the Rh–Rh pairs at 2.73 Å, 1/4 of the Pu–Pu pairs at 4.03 Å and all of the Pu–Rh pairs at 7.47 Å", "energy_meV_per_magnetic_atom": -40}, {"order": "the ground state's order (spins opposed in all of the Rh–Rh pairs at 2.73 Å, none of the Pu–Pu pairs at 4.03 Å and none of the Pu–Rh pairs at 7.47 Å)", "energy_meV_per_magnetic_atom": -6.3}, {"order": "spins opposed in half of the Rh–Rh pairs at 2.73 Å, 3/4 of the Pu–Pu pairs at 4.03 Å and all of the Pu–Rh pairs at 7.47 Å", "energy_meV_per_magnetic_atom": -0.8}, {"order": "parallel spins (0.1 μB on Rh)", "energy_meV_per_magnetic_atom": 0}]}, "structure": {"cell": {"a": 9.206, "b": 4.043, "c": 9.529, "beta": 110.74}, "sites": [["Cs", "2e", 0.2085, 0.25, 0.2479], ["Rh", "2e", 0.079, 0.25, 0.5922], ["Pu", "2e", 0.6766, 0.25, 0.1493], ["S", "2e", 0.1322, 0.25, 0.8579], ["S", "2e", 0.5281, 0.25, 0.8451], ["S", "2e", 0.817, 0.25, 0.4524]], "relaxed_in": "r²SCAN+rVV10", "starting_structure": "a calculated one from the Alexandria database"}, "ground_state": {"method": "r²SCAN+rVV10", "program": "dft", "energy_above_hull_meV_per_atom": 103}, "notes_on_the_results": {"notes": ["By their coarse meshes of k-points, the list's energies can be several meV off.", "Spins are parallel out to 6.99 Å, and opposed in all of the Pu–Pu pairs at 7.48 Å and in all at 7.72 Å. The spins form (100) layers 3.0 to 5.6 Å apart, two up and two down.", "This is the lowest state found from ten collinear starts. The list's distances and energies, per Pu, are from rougher runs with fewer k-points, on the structure relaxed from parallel spins. With the two compared states relaxed and with the full k-points, this state lies 8.7 meV per Pu below parallel spins. The order that is lowest in the list ends 10.4 meV per Pu above this one. The list leaves out further states, from −0.2 up.", "The list's differences are far larger than the final runs', so its states probably have other fillings of the orbitals, and those differences aren't couplings of the spins."]}}